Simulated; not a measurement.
{"formula": "AgGaSiS4", "space_group": "I-4", "property": "point defect", "of": {"defect": "Si on Ga's site"}, "method": {"name": "HSE06 supercell at one k-point, with the atoms held where r²SCAN left them after a search in PBEsol, and corrected for its size", "program": "VASP 6.6.1, with our DFT code for the band gap and the permittivities, and pydefect 0.10.1 for the correction"}, "notes": ["Charges from +1 to −1 were calculated, in a supercell of 56 atoms whose images lie 11.5 Å apart. There, at one mean-value k-point, away from Γ, VASP relaxed nine defect structures with PBEsol, and then, with r²SCAN, the best at each charge that the defect held. A relaxation stops, often at its first step in the second functional, once it is predicted to gain under 4 meV more in the first or 8 meV in the second, and that gain is counted. One that runs out of steps may have up to 50 meV left. The size correction (after Kumagai and Oba) uses a static permittivity of 8.1 to 8.2 by axis.", "Only the nearest neighbours are listed, so longer bonds may be left out.", "The remaining notes are on the crystal's structure and ground state.", "r²SCAN puts Cu's and Ag's filled d levels too high, so such a compound's gap is typically 0.6 to 1.1 eV too narrow, and can close."], "caution": "Some of these results are doubtful; see the notes after them.", "structure": {"cell": {"a": 5.735, "c": 9.425}, "sites": [["Ag", "2a", 0, 0, 0], ["Ga", "2b", 0, 0, 0.5], ["Si", "2c", 0, 0.5, 0.25], ["S", "8g", 0.2093, 0.253, 0.3617]], "relaxed_in": "r²SCAN", "starting_structure": "a calculated one from the Alexandria database"}, "values": {"host_band_gap_eV": 3.56, "stable_charges": null, "transition_levels": [{"charges": "+1/-1", "above_valence_band_eV": null, "below_conduction_band_eV": null}]}, "ground_state": {"method": "r²SCAN", "program": "our DFT code", "energy_above_hull_meV_per_atom": 0, "magnetic_order": "none"}, "notes_on_the_results": {"notes": ["VASP then ran HSE06 on four of the defect's structures and on the perfect cell, with the atoms held. Those are the states that were stable in r²SCAN or might become so, and the hybrid hasn't tested any other charge. The valence-band top is the perfect cell's highest level, moved by r²SCAN's step from its k-point to the true top, and the gap of 3.6 eV is HSE06's by our DFT code.", "As the Fermi level rises through the gap, the defect's charge seems to go from +1 to −1. (+1/−1) isn't settled: at a charge of 0, the study in r²SCAN, with self-interaction taken out, traps its electron, and the hybrid binds it less than that study does, and by under 0.6 eV if at all, on a structure from that study. Whatever that state's energy, the charges +1 and −1 cross 2.87 eV above the valence-band top and 0.69 eV below the conduction-band bottom, so the donor level is at least that deep. The charge of −1 may not be stable at all, since the state at a charge of 0 may lie lower.", "Counting from the valence-band top, the study from r²SCAN's energies, in the same gap, has (+1/0) at 2.74 eV; (0/−1) at 2.93 eV. That study's energy at a charge of 0 isn't plain r²SCAN's, whose self-interaction tends to spread a carrier. The trapped electron's energy is taken from its orbital, as calculated in the same structure without that carrier. Not all of that study's levels are settled.", "At a charge of +1, it has 4 S at 2.15 Å, where Ga had 4 S at 2.29 Å. At a charge of −1, it has 3 S at 2.27 to 2.31 Å, where Ga had 4 S at 2.29 Å (of which 1 S is now 3.09 Å away), and one S atom has moved 1.1 Å away from the defect's site.", "With self-interaction taken out, the study in r²SCAN traps an electron 0.81 eV from the conduction-band bottom, at a charge of 0. Methods can differ by half an eV or more on such a carrier, even on one structure.", "These further numbers aren't settled. A state at a charge of 0 isn't counted, since a carrier is bound less than in r²SCAN with its self-interaction taken out. If it is counted, then by HSE06's own states, at +1, 0 and −1, the metastable (+1/0) lies 0.51 eV below the conduction-band bottom.", "HSE06 often makes so wide a gap too narrow, by a few tenths of an eV or, in the widest, by over 2 eV, so levels may lie further from one edge or both than is given, and one just inside the true gap may be missed."], "on_the_method": {"known_error": "This sort of defect wasn't checked systematically, but donors' levels deeper than 0.1 eV were 0.3 eV from measured ones on average, and anion vacancies' 0.5 eV."}}, "run_times": {"this_property": ["Our DFT code, r²SCAN single point (7 atoms, 4×4×4 k-mesh): 6 s on 4 vCPUs (AMD EPYC).", "Our DFT code, HSE06 single point with band energies (7 atoms, 4×4×4 k-mesh, bands at 3 k-points): 27 s on 16 vCPUs (AMD EPYC).", "Our DFT code, r²SCAN single point with band energies (7 atoms, 5×5×5 k-mesh, bands at 4 k-points): 7 s on 4 vCPUs (AMD EPYC).", "Our DFT code, r²SCAN DFPT Γ-point phonons, permittivity and Born charges with their ground state (7 atoms, 4×4×4 k-mesh, further k-points of its own for the field's response): 15 s on 16 vCPUs (AMD EPYC).", "pydefect, finite-size charge corrections, 17 runs: 2 to 3 s each on 4 vCPUs (Intel Xeon), summing to 35 s.", "Its runs, timed or not, include those on the perfect crystal, and the semilocal search for the defect's structures."]}}